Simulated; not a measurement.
{"material": "Ni₅Ga₃ on β-Ga₂O₃(001)", "family": "contacts to zinc oxide and gallium oxide", "design": {"semiconductor": "beta-Ga2O3", "face": "(001)", "contact": "Ni5Ga3"}, "name": "Ni₅Ga₃ on β-Ga₂O₃(001)", "semiconductor": "beta-Ga2O3", "semiconductor_face": "(001)", "contact": "Ni5Ga3", "contact_structure": "relaxed from COD 1523251", "contact_space_group": "Cmmm", "spin": "none, so any magnetic order is left out", "terminating_element": null, "segregated_element": null, "method": "Periodic cells of alternating semiconductor and contact, each with two interfaces and its own orientation of the contact, which takes the strain. The learned potential PET-MAD chose each cell's endings and arrangement. The DFT code then relaxed all but the semiconductor's middle in r²SCAN (PAW, 480 eV). A barrier joins r²SCAN's Fermi level to the bulk's HSE06 band edges through the electrostatic potential in that middle. It and the interface energy are means of the cell's two interfaces. The interface energy is against the bulk semiconductor and the strained contact, whose strain energy is the learned potential's, at the chemical potentials given, which are in the middle of any range that is left free, and against the pure element for any added atoms. That with no reservoir has each cell at the potentials that favour it least, of those that the two crystals allow. A relaxation has settled once its forces are under 0.12 eV/Å and the next step promises under 0.03 eV, or once they are under 0.35 eV/Å and two steps have gained under 0.03 eV.", "check_against_measurements": {"summary": "This method failed its comparison with measurements on such contacts. Against published electron barriers of 28 contacts on ZnO and β-Ga₂O₃, it was 0.57 eV off (root mean square), and 0.28 eV too low on average. The difference between two contacts was 0.75 eV off, which is worse than the 0.25 eV of predicting none, as it makes barriers vary with the metal far more than measured ones do. Compounds and interface energies are unchecked. That comparison came before the search was made to favour stoichiometric faces, and a rerun of most of its cases was still worse than predicting none. The calculated gaps of ZnO and β-Ga₂O₃ are only 2.50 and 4.19 eV, against a measured 3.35 (as quoted in Allen's thesis, University of Canterbury, 2008) and 4.88 (as quoted by Mock et al., Physical Review B 96, 245205, 2017), so hole barriers are probably too low. So these values are this method's, and aren't known to be a real contact's.", "properties": {}}, "notes": ["every interface is clean and at 0 K; the search lets the outer 3 to 4 Å of each crystal mix, which for a reactive metal can take up most or all of the contact, as that may be only 11 Å thick", "the search is short and can miss the lowest arrangement, and the barriers have no image lowering or band bending", "the k-mesh is shifted to leave out the zone's centre, so states at a band's very edge aren't sampled; a negative barrier means that the Fermi level lies in the band, and its size is rough", "in choosing the cells, any more or less O than a stoichiometric face has was priced at whichever end of the semiconductor's range of chemical potentials favours it least"], "caution": "Some of these results are doubtful; see the notes after them.", "electron_barrier_eV": 0.92, "hole_barrier_eV": 3.27, "hse06_band_gap_eV": 4.19, "interface_energy_J_per_m2": 1.65, "interface_energy_with_no_reservoir_J_per_m2": 1.99, "values_are": "means over the cells", "cells_without_a_result": 0, "barrier_standard_error_eV": 0.14, "barrier_standard_error_is": "from the 0.27 eV by which such a contact's cells usually scatter", "chemical_potentials_against_the_elements_eV": {"Ga": -0.48, "O": -3.16, "Ni": -0.29}, "cells": [{"contact_face": "(110)", "contact_strains_percent": [3.9, -3.1], "area_angstrom2": 37.2, "formula": "Ga50Ni24O48", "electron_barrier_eV": 0.84, "hole_barrier_eV": 3.35, "interface_energy_J_per_m2": 1.59, "k_mesh": [4, 4, 1], "largest_force_eV_per_angstrom": 0.091, "relaxation_settled": true, "thickest_mixed_layer_angstrom": 0.0, "contact_atoms": 42, "contact_atoms_over_3.6_angstrom_from_the_semiconductors": 28, "structure_from_the_learned_potential": {"lattice_angstrom": [[-6.077, 0.0, 0.0], [1.519, -6.128, 0.0], [-1.8, -1.235, 36.495]], "species": ["Ga", "Ga", "Ni", "Ni", "Ni", "Ga", "Ni", "Ni", "Ga", "Ga", "Ga", "O", "O", "Ga", "Ga", "O", "O", "Ga", "Ga", "O", "O", "O", "O", "Ga", "Ga", "O", "O", "Ga", "Ga", "O", "O", "O", "O", "Ga", "Ga", "O", "O", "Ga", "Ga", "O", "O", "O", "O", "Ga", "Ga", "O", "O", "Ga", "Ga", "O", "O", "O", "O", "Ga", "Ga", "O", "O", "Ga", "Ga", "O", "O", "O", "O", "Ga", "Ga", "O", "O", "Ga", "Ga", "O", "O", "O", "O", "Ga", "Ga", "O", "O", "Ga", "Ga", "O", "O", "O", "O", "Ga", "Ga", "O", "O", "Ga", "Ga", "O", "O", "Ga", "Ga", "Ga", "Ni", "Ni", "Ga", "Ni", "Ni", "Ni", "Ga", "Ga", "Ni", "Ni", "Ni", "Ni", "Ga", "Ga", "Ni", "Ni", "Ga", "Ga", "Ni", "Ni", "Ni", "Ni", "Ga", "Ga", "Ni", "Ni", "Ni", "Ni"], "cartesian_positions_angstrom": [[-3.113, -4.795, -14.762], [-0.955, -1.812, -14.771], [-5.032, -3.401, -14.512], [-2.852, -0.295, -14.252], [1.215, -5.886, -13.626], [-0.926, -4.302, -13.326], [-3.045, -2.466, -12.908], [0.04, -2.289, -12.603], [-4.494, -0.56, -12.368], [-4.492, -4.126, -12.106], [-1.644, -0.799, -12.052], [-3.018, -5.896, -10.669], [-0.023, -5.882, -10.565], [-2.971, -2.669, -10.331], [-0.052, -2.67, -10.279], [-4.543, -3.78, -10.072], [-1.526, -3.698, -9.788], [-1.541, -5.589, -9.436], [-4.546, -5.676, -9.417], [-3.057, -1.43, -8.886], [0.012, -1.441, -8.844], [-3.049, -5.497, -8.094], [0.009, -5.504, -8.07], [-1.525, -1.294, -7.426], [-4.554, -1.304, -7.435], [-4.558, -3.212, -7.189], [-1.52, -3.186, -7.085], [-3.04, -4.16, -6.783], [-0.0, -4.164, -6.777], [0.007, -0.945, -6.278], [-3.046, -0.938, -6.281], [-3.042, -4.649, -5.03], [0.003, -4.65, -5.025], [0.0, -1.377, -4.484], [-3.038, -1.377, -4.484], [-4.557, -2.371, -4.196], [-1.519, -2.371, -4.196], [-4.557, -4.28, -3.866], [-1.519, -4.28, -3.866], [0.0, -0.043, -3.178], [-3.038, -0.043, -3.178], [-3.038, -4.115, -2.462], [0.0, -4.115, -2.462], [-3.038, -6.005, -1.775], [0.0, -6.005, -1.775], [-4.557, -1.787, -1.445], [-1.519, -1.787, -1.445], [-3.038, -2.78, -1.156], [0.0, -2.78, -1.156], [-4.557, -5.652, -0.616], [-1.519, -5.652, -0.616], [-3.038, -3.248, 0.616], [0.0, -3.248, 0.616], [-4.557, -6.119, 1.156], [-1.519, -6.119, 1.156], [-4.557, -0.985, 1.445], [-1.519, -0.985, 1.445], [-4.557, -2.894, 1.775], [-1.519, -2.894, 1.775], [-4.557, -4.785, 2.462], [-1.519, -4.785, 2.462], [-3.038, -2.729, 3.178], [0.0, -2.729, 3.178], [-3.038, -4.619, 3.866], [0.0, -4.619, 3.866], [-4.557, -0.401, 4.196], [-1.519, -0.401, 4.196], [-3.038, -1.394, 4.484], [0.0, -1.394, 4.484], [-4.56, -4.248, 5.025], [-1.515, -4.249, 5.03], [-3.032, -1.834, 6.281], [-0.007, -1.826, 6.278], [-4.556, -4.735, 6.777], [-1.517, -4.739, 6.782], [-3.037, -5.713, 7.084], [0.002, -5.687, 7.187], [-4.553, -1.477, 7.426], [-1.525, -1.468, 7.434], [-4.567, -3.395, 8.071], [-1.509, -3.402, 8.093], [-0.015, -1.33, 8.843], [-3.022, -1.34, 8.886], [-0.013, -3.223, 9.418], [-3.017, -3.31, 9.437], [-3.03, -5.201, 9.786], [-0.016, -5.121, 10.071], [-6.024, -0.098, 10.272], [-3.104, -0.1, 10.329], [-4.535, -3.024, 10.568], [-1.54, -3.001, 10.666], [-4.416, -1.969, 12.049], [-0.052, -4.772, 12.104], [-1.573, -2.205, 12.362], [-0.03, -0.481, 12.597], [-3.031, -0.29, 12.913], [-3.607, -4.601, 13.314], [0.314, -3.008, 13.621], [-3.215, -2.475, 14.244], [0.489, -5.488, 14.504], [-5.111, -0.955, 14.764], [-1.432, -4.098, 14.759], [-1.145, -1.748, 15.655], [-3.465, -4.814, 15.832], [0.728, -3.292, 15.917], [-3.056, -0.242, 15.686], [0.542, -5.63, 16.887], [-3.218, -2.517, 16.778], [-5.09, -1.047, 17.191], [-1.306, -4.1, 17.179], [-0.895, -2.001, 18.243], [-3.174, -5.065, 18.244], [-5.055, -3.525, 18.31], [-2.813, -0.476, 18.18], [1.034, -6.029, 19.311], [-2.778, -2.955, 19.297], [-4.648, -1.483, 19.708], [-0.813, -4.498, 19.601], [-0.643, -2.252, 20.831], [-2.882, -5.315, 20.658], [-4.81, -3.76, 20.801], [-2.518, -0.71, 20.572]]}, "structure_relaxed_in_r2scan": {"lattice_angstrom": [[-6.077, 0.0, 0.0], [1.519, -6.128, 0.0], [-1.925, -1.171, 36.554]], "species": ["Ga", "Ga", "Ni", "Ni", "Ni", "Ga", "Ni", "Ni", "Ga", "Ga", "Ga", "O", "O", "Ga", "Ga", "O", "O", "Ga", "Ga", "O", "O", "O", "O", "Ga", "Ga", "O", "O", "Ga", "Ga", "O", "O", "O", "O", "Ga", "Ga", "O", "O", "Ga", "Ga", "O", "O", "O", "O", "Ga", "Ga", "O", "O", "Ga", "Ga", "O", "O", "O", "O", "Ga", "Ga", "O", "O", "Ga", "Ga", "O", "O", "O", "O", "Ga", "Ga", "O", "O", "Ga", "Ga", "O", "O", "O", "O", "Ga", "Ga", "O", "O", "Ga", "Ga", "O", "O", "O", "O", "Ga", "Ga", "O", "O", "Ga", "Ga", "O", "O", "Ga", "Ga", "Ga", "Ni", "Ni", "Ga", "Ni", "Ni", "Ni", "Ga", "Ga", "Ni", "Ni", "Ni", "Ni", "Ga", "Ga", "Ni", "Ni", "Ga", "Ga", "Ni", "Ni", "Ni", "Ni", "Ga", "Ga", "Ni", "Ni", "Ni", "Ni"], "cartesian_positions_angstrom": [[-3.12, -4.769, -14.746], [-0.95, -1.77, -14.789], [-5.039, -3.364, -14.542], [-2.847, -0.227, -14.255], [1.187, -5.838, -13.625], [-0.924, -4.242, -13.33], [-3.027, -2.429, -12.97], [-0.008, -2.22, -12.613], [-4.514, -0.487, -12.393], [-4.509, -4.047, -12.163], [-1.691, -0.743, -12.058], [-3.005, -5.935, -10.638], [-0.034, -5.89, -10.537], [-2.974, -2.67, -10.345], [-0.056, -2.657, -10.299], [-4.545, -3.783, -10.099], [-1.526, -3.693, -9.796], [-1.542, -5.584, -9.423], [-4.541, -5.676, -9.438], [-3.05, -1.442, -8.86], [0.012, -1.442, -8.827], [-3.049, -5.491, -8.085], [0.01, -5.499, -8.058], [-1.523, -1.289, -7.438], [-4.553, -1.298, -7.443], [-4.558, -3.205, -7.161], [-1.519, -3.18, -7.065], [-3.038, -4.154, -6.783], [-0.0, -4.159, -6.777], [0.007, -0.946, -6.269], [-3.045, -0.94, -6.272], [-3.042, -4.637, -5.021], [0.003, -4.638, -5.015], [0.0, -1.377, -4.484], [-3.038, -1.377, -4.484], [-4.557, -2.371, -4.196], [-1.519, -2.371, -4.196], [-4.557, -4.28, -3.866], [-1.519, -4.28, -3.866], [0.0, -0.043, -3.178], [-3.038, -0.043, -3.178], [-3.038, -4.115, -2.462], [0.0, -4.115, -2.462], [-3.038, -6.005, -1.775], [0.0, -6.005, -1.775], [-4.557, -1.787, -1.445], [-1.519, -1.787, -1.445], [-3.038, -2.78, -1.156], [0.0, -2.78, -1.156], [-4.557, -5.652, -0.616], [-1.519, -5.652, -0.616], [-3.038, -3.248, 0.616], [0.0, -3.248, 0.616], [-4.557, -6.119, 1.156], [-1.519, -6.119, 1.156], [-4.557, -0.985, 1.445], [-1.519, -0.985, 1.445], [-4.557, -2.894, 1.775], [-1.519, -2.894, 1.775], [-4.557, -4.785, 2.462], [-1.519, -4.785, 2.462], [-3.038, -2.729, 3.178], [0.0, -2.729, 3.178], [-3.038, -4.619, 3.866], [0.0, -4.619, 3.866], [-4.557, -0.401, 4.196], [-1.519, -0.401, 4.196], [-3.038, -1.394, 4.484], [0.0, -1.394, 4.484], [-4.559, -4.263, 5.015], [-1.515, -4.265, 5.021], [-3.025, -1.835, 6.271], [-0.0, -1.829, 6.268], [-4.55, -4.746, 6.775], [-1.512, -4.751, 6.782], [-3.032, -5.724, 7.064], [0.008, -5.7, 7.16], [-4.545, -1.488, 7.438], [-1.515, -1.479, 7.442], [-4.556, -3.407, 8.057], [-1.496, -3.414, 8.083], [0.002, -1.337, 8.826], [-3.012, -1.337, 8.86], [-0.0, -3.231, 9.436], [-2.999, -3.323, 9.421], [-3.012, -5.214, 9.797], [0.007, -5.126, 10.098], [-6.001, -0.125, 10.297], [-3.083, -0.109, 10.346], [-4.504, -3.018, 10.535], [-1.534, -2.972, 10.635], [-4.355, -2.039, 12.056], [-0.017, -4.866, 12.162], [-1.531, -2.298, 12.391], [0.037, -0.565, 12.61], [-3.021, -0.353, 12.971], [-3.595, -4.673, 13.324], [0.366, -3.074, 13.623], [-3.192, -2.562, 14.251], [0.522, -5.548, 14.541], [-5.084, -1.016, 14.783], [-1.399, -4.15, 14.74], [-1.144, -1.783, 15.669], [-3.453, -4.828, 15.834], [0.725, -3.316, 15.95], [-3.047, -0.268, 15.691], [0.513, -5.628, 16.913], [-3.246, -2.505, 16.787], [-5.123, -1.036, 17.209], [-1.338, -4.087, 17.189], [-0.938, -1.982, 18.273], [-3.217, -5.046, 18.275], [-5.103, -3.509, 18.352], [-2.85, -0.457, 18.198], [0.979, -6.005, 19.359], [-2.83, -2.927, 19.339], [-4.708, -1.458, 19.762], [-0.872, -4.464, 19.638], [-0.736, -2.178, 20.876], [-2.986, -5.262, 20.716], [-4.91, -3.693, 20.86], [-2.605, -0.644, 20.6]]}}, {"contact_face": "(201)", "contact_strains_percent": [3.3, -2.8], "area_angstrom2": 37.2, "formula": "Ga48Ni21O48", "electron_barrier_eV": 0.68, "hole_barrier_eV": 3.5, "interface_energy_J_per_m2": 1.62, "rough_electron_barriers_at_the_semiconductors_upper_and_lower_faces_from_the_field_in_its_middle_eV": [0.53, 0.84], "k_mesh": [4, 4, 1], "largest_force_eV_per_angstrom": 0.099, "relaxation_settled": true, "thickest_mixed_layer_angstrom": 0.0, "contact_atoms": 37, "contact_atoms_over_3.6_angstrom_from_the_semiconductors": 25, "structure_from_the_learned_potential": {"lattice_angstrom": [[-6.077, 0.0, 0.0], [1.519, -6.128, 0.0], [2.289, 0.058, 35.153]], "species": ["Ni", "Ni", "Ni", "Ga", "Ga", "Ni", "Ga", "Ga", "Ni", "O", "O", "Ga", "Ga", "O", "O", "Ga", "Ga", "O", "O", "O", "O", "Ga", "Ga", "O", "O", "Ga", "Ga", "O", "O", "O", "O", "Ga", "Ga", "O", "O", "Ga", "Ga", "O", "O", "O", "O", "Ga", "Ga", "O", "O", "Ga", "Ga", "O", "O", "O", "O", "Ga", "Ga", "O", "O", "Ga", "Ga", "O", "O", "O", "O", "Ga", "Ga", "O", "O", "Ga", "Ga", "O", "O", "O", "O", "Ga", "Ga", "O", "O", "Ga", "Ga", "O", "O", "O", "O", "Ga", "Ga", "O", "O", "Ga", "Ga", "O", "O", "Ga", "Ni", "Ga", "Ga", "Ni", "Ga", "Ni", "Ni", "Ga", "Ni", "Ni", "Ga", "Ni", "Ni", "Ga", "Ni", "Ga", "Ni", "Ni", "Ga", "Ni", "Ni", "Ga", "Ni", "Ga", "Ni", "Ni", "Ga"], "cartesian_positions_angstrom": [[-1.866, -2.283, -14.148], [-3.805, -0.782, -14.001], [-4.45, -5.393, -13.952], [-0.174, -3.948, -13.754], [-3.782, -2.95, -12.784], [0.281, -1.774, -12.802], [-1.657, -0.408, -12.508], [-2.861, -5.454, -12.293], [-1.655, -3.222, -11.934], [-0.061, -6.032, -10.699], [-3.032, -6.014, -10.57], [0.1, -2.582, -10.384], [-3.056, -2.784, -10.079], [-1.436, -3.746, -9.97], [-4.601, -3.756, -9.864], [-4.604, -5.663, -9.498], [-1.505, -5.668, -9.454], [-0.0, -1.431, -8.874], [-3.04, -1.455, -8.812], [-0.007, -5.513, -8.117], [-3.03, -5.497, -8.088], [-4.565, -1.278, -7.418], [-1.514, -1.3, -7.418], [-1.522, -3.208, -7.158], [-4.555, -3.188, -7.114], [0.003, -4.17, -6.802], [-3.041, -4.176, -6.776], [-0.006, -0.927, -6.275], [-3.034, -0.93, -6.27], [-3.038, -4.653, -5.023], [-0.002, -4.645, -5.039], [0.0, -1.377, -4.484], [-3.038, -1.377, -4.484], [-4.557, -2.371, -4.196], [-1.519, -2.371, -4.196], [-4.557, -4.28, -3.866], [-1.519, -4.28, -3.866], [0.0, -0.043, -3.178], [-3.038, -0.043, -3.178], [-3.038, -4.115, -2.462], [0.0, -4.115, -2.462], [-3.038, -6.005, -1.775], [0.0, -6.005, -1.775], [-4.557, -1.787, -1.445], [-1.519, -1.787, -1.445], [-3.038, -2.78, -1.156], [0.0, -2.78, -1.156], [-4.557, -5.652, -0.616], [-1.519, -5.652, -0.616], [-3.038, -3.248, 0.616], [0.0, -3.248, 0.616], [-4.557, -6.119, 1.156], [-1.519, -6.119, 1.156], [-4.557, -0.985, 1.445], [-1.519, -0.985, 1.445], [-4.557, -2.894, 1.775], [-1.519, -2.894, 1.775], [-4.557, -4.785, 2.462], [-1.519, -4.785, 2.462], [-3.038, -2.729, 3.178], [0.0, -2.729, 3.178], [-3.038, -4.619, 3.866], [0.0, -4.619, 3.866], [-4.557, -0.401, 4.196], [-1.519, -0.401, 4.196], [-3.038, -1.394, 4.484], [0.0, -1.394, 4.484], [-4.559, -4.239, 5.01], [-1.518, -4.238, 5.039], [-3.013, -1.821, 6.296], [-0.024, -1.816, 6.281], [-4.544, -4.773, 6.736], [-1.54, -4.72, 6.79], [-3.031, -5.73, 7.075], [-0.012, -5.656, 7.194], [-4.56, -1.489, 7.423], [-1.523, -1.439, 7.477], [-4.539, -3.412, 7.999], [-1.524, -3.401, 8.16], [-0.032, -1.34, 8.835], [-3.08, -1.365, 8.934], [0.054, -3.458, 9.207], [-3.06, -3.198, 9.568], [-3.05, -5.064, 9.738], [-0.091, -5.249, 10.023], [-6.02, -0.044, 10.223], [-3.196, -0.061, 10.393], [-4.784, -3.051, 10.539], [-1.649, -2.78, 11.028], [0.128, -2.617, 11.907], [-4.605, -0.592, 12.36], [-2.624, -1.988, 12.535], [0.953, -5.423, 12.748], [-4.563, -3.157, 13.734], [-2.745, -4.599, 13.649], [-2.512, 0.005, 13.919], [-0.507, -1.51, 13.871], [-4.495, -1.063, 15.004], [1.318, -5.476, 15.127], [-2.462, -2.475, 14.999], [-0.444, -3.796, 14.97], [-2.44, -4.909, 16.067], [-4.416, -3.308, 16.289], [-2.153, -0.282, 16.248], [-0.322, -1.753, 16.397], [-2.34, -2.877, 17.496], [-4.092, -1.146, 17.473], [-0.292, -4.22, 17.447], [-4.324, -5.544, 17.513], [-1.78, -0.547, 18.567], [-2.237, -5.097, 18.676], [0.022, -2.049, 18.706], [-4.229, -3.524, 18.947], [-0.172, -4.613, 19.94], [-1.956, -2.956, 19.98], [-4.212, -5.955, 19.929], [-3.666, -1.226, 19.906]]}, "structure_relaxed_in_r2scan": {"lattice_angstrom": [[-6.077, 0.0, 0.0], [1.519, -6.128, 0.0], [2.21, 0.161, 35.216]], "species": ["Ni", "Ni", "Ni", "Ga", "Ga", "Ni", "Ga", "Ga", "Ni", "O", "O", "Ga", "Ga", "O", "O", "Ga", "Ga", "O", "O", "O", "O", "Ga", "Ga", "O", "O", "Ga", "Ga", "O", "O", "O", "O", "Ga", "Ga", "O", "O", "Ga", "Ga", "O", "O", "O", "O", "Ga", "Ga", "O", "O", "Ga", "Ga", "O", "O", "O", "O", "Ga", "Ga", "O", "O", "Ga", "Ga", "O", "O", "O", "O", "Ga", "Ga", "O", "O", "Ga", "Ga", "O", "O", "O", "O", "Ga", "Ga", "O", "O", "Ga", "Ga", "O", "O", "O", "O", "Ga", "Ga", "O", "O", "Ga", "Ga", "O", "O", "Ga", "Ni", "Ga", "Ga", "Ni", "Ga", "Ni", "Ni", "Ga", "Ni", "Ni", "Ga", "Ni", "Ni", "Ga", "Ni", "Ga", "Ni", "Ni", "Ga", "Ni", "Ni", "Ga", "Ni", "Ga", "Ni", "Ni", "Ga"], "cartesian_positions_angstrom": [[-1.853, -2.23, -14.123], [-3.812, -0.768, -14.031], [-4.454, -5.389, -13.964], [-0.134, -3.895, -13.813], [-3.774, -2.894, -12.759], [0.27, -1.72, -12.78], [-1.661, -0.29, -12.529], [-2.882, -5.479, -12.293], [-1.621, -3.268, -11.96], [-0.065, -6.038, -10.679], [-3.038, -5.991, -10.548], [0.09, -2.58, -10.381], [-3.061, -2.767, -10.115], [-1.45, -3.742, -9.968], [-4.601, -3.75, -9.847], [-4.612, -5.654, -9.502], [-1.51, -5.656, -9.449], [-0.002, -1.423, -8.849], [-3.042, -1.454, -8.802], [-0.011, -5.504, -8.105], [-3.026, -5.49, -8.069], [-4.567, -1.265, -7.426], [-1.514, -1.29, -7.428], [-1.52, -3.194, -7.131], [-4.557, -3.174, -7.084], [0.003, -4.16, -6.803], [-3.042, -4.162, -6.778], [-0.008, -0.924, -6.264], [-3.033, -0.93, -6.262], [-3.037, -4.637, -5.014], [-0.001, -4.631, -5.029], [0.0, -1.377, -4.484], [-3.038, -1.377, -4.484], [-4.557, -2.371, -4.196], [-1.519, -2.371, -4.196], [-4.557, -4.28, -3.866], [-1.519, -4.28, -3.866], [0.0, -0.043, -3.178], [-3.038, -0.043, -3.178], [-3.038, -4.115, -2.462], [0.0, -4.115, -2.462], [-3.038, -6.005, -1.775], [0.0, -6.005, -1.775], [-4.557, -1.787, -1.445], [-1.519, -1.787, -1.445], [-3.038, -2.78, -1.156], [0.0, -2.78, -1.156], [-4.557, -5.652, -0.616], [-1.519, -5.652, -0.616], [-3.038, -3.248, 0.616], [0.0, -3.248, 0.616], [-4.557, -6.119, 1.156], [-1.519, -6.119, 1.156], [-4.557, -0.985, 1.445], [-1.519, -0.985, 1.445], [-4.557, -2.894, 1.775], [-1.519, -2.894, 1.775], [-4.557, -4.785, 2.462], [-1.519, -4.785, 2.462], [-3.038, -2.729, 3.178], [0.0, -2.729, 3.178], [-3.038, -4.619, 3.866], [0.0, -4.619, 3.866], [-4.557, -0.401, 4.196], [-1.519, -0.401, 4.196], [-3.038, -1.394, 4.484], [0.0, -1.394, 4.484], [-4.558, -4.267, 5.003], [-1.519, -4.264, 5.032], [-3.01, -1.846, 6.278], [-0.019, -1.834, 6.264], [-4.54, -4.805, 6.737], [-1.536, -4.746, 6.794], [-3.025, -5.764, 7.049], [-0.011, -5.697, 7.157], [-4.555, -1.528, 7.425], [-1.515, -1.476, 7.481], [-4.547, -3.443, 7.983], [-1.5, -3.427, 8.15], [-0.002, -1.36, 8.812], [-3.064, -1.398, 8.893], [0.069, -3.497, 9.215], [-3.027, -3.207, 9.604], [-3.016, -5.073, 9.72], [-0.057, -5.295, 10.017], [-5.972, -0.068, 10.228], [-3.18, -0.095, 10.374], [-4.756, -3.097, 10.526], [-1.615, -2.761, 11.007], [0.198, -2.525, 11.892], [-4.564, -0.555, 12.344], [-2.596, -1.972, 12.545], [0.989, -5.413, 12.79], [-4.548, -3.146, 13.757], [-2.733, -4.604, 13.69], [-2.483, 0.019, 13.951], [-0.495, -1.508, 13.898], [-4.503, -1.03, 15.007], [1.307, -5.445, 15.174], [-2.464, -2.438, 15.041], [-0.439, -3.753, 14.994], [-2.428, -4.87, 16.101], [-4.415, -3.263, 16.314], [-2.166, -0.254, 16.298], [-0.324, -1.706, 16.435], [-2.367, -2.848, 17.552], [-4.12, -1.108, 17.507], [-0.315, -4.167, 17.48], [-4.331, -5.474, 17.548], [-1.82, -0.499, 18.624], [-2.278, -5.041, 18.731], [-0.025, -1.987, 18.764], [-4.286, -3.45, 18.969], [-0.233, -4.539, 19.992], [-1.998, -2.874, 20.043], [-4.274, -5.886, 19.945], [-3.714, -1.137, 19.969]]}}, {"contact_face": "(110)", "contact_strains_percent": [3.9, -3.1], "area_angstrom2": 37.2, "formula": "Ga50Ni24O48", "electron_barrier_eV": 1.03, "hole_barrier_eV": 3.15, "interface_energy_J_per_m2": 1.68, "k_mesh": [4, 4, 1], "largest_force_eV_per_angstrom": 0.084, "relaxation_settled": true, "thickest_mixed_layer_angstrom": 0.0, "contact_atoms": 42, "contact_atoms_over_3.6_angstrom_from_the_semiconductors": 28, "structure_from_the_learned_potential": {"lattice_angstrom": [[-6.077, 0.0, 0.0], [1.519, -6.128, 0.0], [-0.931, 2.687, 36.363]], "species": ["Ga", "Ga", "Ni", "Ni", "Ni", "Ga", "Ga", "Ni", "Ni", "Ga", "Ga", "O", "O", "Ga", "Ga", "O", "O", "Ga", "Ga", "O", "O", "O", "O", "Ga", "Ga", "O", "O", "Ga", "Ga", "O", "O", "O", "O", "Ga", "Ga", "O", "O", "Ga", "Ga", "O", "O", "O", "O", "Ga", "Ga", "O", "O", "Ga", "Ga", "O", "O", "O", "O", "Ga", "Ga", "O", "O", "Ga", "Ga", "O", "O", "O", "O", "Ga", "Ga", "O", "O", "Ga", "Ga", "O", "O", "O", "O", "Ga", "Ga", "O", "O", "Ga", "Ga", "O", "O", "O", "O", "Ga", "Ga", "O", "O", "Ga", "Ga", "O", "O", "Ga", "Ga", "Ni", "Ni", "Ga", "Ga", "Ni", "Ni", "Ni", "Ga", "Ga", "Ni", "Ni", "Ni", "Ni", "Ga", "Ga", "Ni", "Ni", "Ga", "Ga", "Ni", "Ni", "Ni", "Ni", "Ga", "Ga", "Ni", "Ni", "Ni", "Ni"], "cartesian_positions_angstrom": [[-1.87, -3.152, -14.706], [-5.772, -0.251, -14.599], [-3.79, -1.549, -14.387], [-0.108, -4.857, -14.313], [-2.399, -5.227, -13.51], [-4.368, -3.875, -13.277], [-1.662, -0.564, -12.677], [-0.066, -2.371, -12.87], [-2.614, -2.652, -12.484], [-4.382, -1.019, -12.058], [-1.03, -4.334, -11.882], [-0.094, -5.8, -10.843], [-3.026, -5.994, -10.598], [0.104, -2.602, -10.309], [-3.005, -2.755, -10.21], [-1.415, -3.786, -9.891], [-4.553, -3.725, -9.801], [-4.588, -5.606, -9.517], [-1.536, -5.696, -9.377], [-0.038, -1.384, -8.902], [-3.011, -1.456, -8.822], [0.004, -5.511, -8.124], [-3.04, -5.502, -8.077], [-1.516, -1.302, -7.423], [-4.559, -1.278, -7.404], [-1.518, -3.204, -7.15], [-4.563, -3.178, -7.106], [0.002, -4.171, -6.798], [-3.044, -4.158, -6.776], [-0.006, -0.931, -6.281], [-3.031, -0.923, -6.271], [-3.039, -4.652, -5.027], [-0.001, -4.65, -5.04], [0.0, -1.377, -4.484], [-3.038, -1.377, -4.484], [-4.557, -2.371, -4.196], [-1.519, -2.371, -4.196], [-4.557, -4.28, -3.866], [-1.519, -4.28, -3.866], [0.0, -0.043, -3.178], [-3.038, -0.043, -3.178], [-3.038, -4.115, -2.462], [0.0, -4.115, -2.462], [-3.038, -6.005, -1.775], [0.0, -6.005, -1.775], [-4.557, -1.787, -1.445], [-1.519, -1.787, -1.445], [-3.038, -2.78, -1.156], [0.0, -2.78, -1.156], [-4.557, -5.652, -0.616], [-1.519, -5.652, -0.616], [-3.038, -3.248, 0.616], [0.0, -3.248, 0.616], [-4.557, -6.119, 1.156], [-1.519, -6.119, 1.156], [-4.557, -0.985, 1.445], [-1.519, -0.985, 1.445], [-4.557, -2.894, 1.775], [-1.519, -2.894, 1.775], [-4.557, -4.785, 2.462], [-1.519, -4.785, 2.462], [-3.038, -2.729, 3.178], [0.0, -2.729, 3.178], [-3.038, -4.619, 3.866], [0.0, -4.619, 3.866], [-4.557, -0.401, 4.196], [-1.519, -0.401, 4.196], [-3.038, -1.394, 4.484], [0.0, -1.394, 4.484], [-4.557, -4.249, 5.041], [-1.518, -4.247, 5.028], [-3.046, -1.848, 6.27], [0.006, -1.84, 6.281], [-1.513, -4.739, 6.778], [-4.559, -4.727, 6.8], [0.006, -5.722, 7.105], [-3.039, -5.695, 7.146], [-1.519, -1.495, 7.404], [-4.561, -1.47, 7.422], [-1.52, -3.396, 8.078], [-4.561, -3.386, 8.125], [-3.067, -1.313, 8.824], [0.038, -1.389, 8.904], [-3.024, -3.2, 9.379], [0.032, -3.293, 9.523], [-0.001, -5.173, 9.803], [-3.144, -5.112, 9.889], [-3.07, -0.01, 10.202], [-0.099, -0.171, 10.306], [-1.534, -2.908, 10.599], [-4.464, -3.094, 10.851], [-3.551, -4.556, 11.877], [-1.697, -1.743, 12.049], [-3.483, -0.111, 12.472], [0.061, -0.398, 12.877], [-4.393, -2.209, 12.726], [-0.207, -5.026, 13.263], [-2.176, -3.668, 13.502], [-4.466, -4.065, 14.318], [-2.296, -1.223, 14.375], [-0.321, -2.533, 14.597], [-2.696, -5.746, 14.701], [-4.369, -1.854, 15.747], [-0.592, -4.865, 15.687], [-0.214, -0.283, 15.641], [-2.463, -3.354, 15.823], [-4.584, -4.125, 16.784], [-2.291, -1.017, 16.789], [-0.434, -2.522, 17.081], [-2.732, -5.628, 17.11], [-4.639, -1.602, 18.201], [-0.855, -4.628, 18.153], [-0.469, -0.05, 18.181], [-2.746, -3.114, 18.182], [-5.063, -3.703, 19.278], [-2.765, -0.599, 19.248], [-0.912, -2.099, 19.578], [-3.207, -5.209, 19.566], [-4.906, -1.362, 20.669], [-1.129, -4.371, 20.598], [-0.725, 0.187, 20.722], [-3.034, -2.869, 20.537]]}, "structure_relaxed_in_r2scan": {"lattice_angstrom": [[-6.077, 0.0, 0.0], [1.519, -6.128, 0.0], [-0.917, 2.494, 36.573]], "species": ["Ga", "Ga", "Ni", "Ni", "Ni", "Ga", "Ga", "Ni", "Ni", "Ga", "Ga", "O", "O", "Ga", "Ga", "O", "O", "Ga", "Ga", "O", "O", "O", "O", "Ga", "Ga", "O", "O", "Ga", "Ga", "O", "O", "O", "O", "Ga", "Ga", "O", "O", "Ga", "Ga", "O", "O", "O", "O", "Ga", "Ga", "O", "O", "Ga", "Ga", "O", "O", "O", "O", "Ga", "Ga", "O", "O", "Ga", "Ga", "O", "O", "O", "O", "Ga", "Ga", "O", "O", "Ga", "Ga", "O", "O", "O", "O", "Ga", "Ga", "O", "O", "Ga", "Ga", "O", "O", "O", "O", "Ga", "Ga", "O", "O", "Ga", "Ga", "O", "O", "Ga", "Ga", "Ni", "Ni", "Ga", "Ga", "Ni", "Ni", "Ni", "Ga", "Ga", "Ni", "Ni", "Ni", "Ni", "Ga", "Ga", "Ni", "Ni", "Ga", "Ga", "Ni", "Ni", "Ni", "Ni", "Ga", "Ga", "Ni", "Ni", "Ni", "Ni"], "cartesian_positions_angstrom": [[-1.798, -3.183, -14.781], [-5.615, -0.204, -14.704], [-3.79, -1.679, -14.416], [0.083, -4.768, -14.441], [-2.229, -5.276, -13.543], [-4.147, -3.913, -13.222], [-1.77, -0.744, -13.354], [0.078, -2.419, -13.02], [-2.308, -2.781, -12.417], [-4.222, -1.1, -12.039], [-0.617, -4.552, -12.037], [-0.076, -5.789, -10.725], [-3.028, -6.064, -10.614], [-0.023, -2.654, -10.285], [-3.045, -2.748, -10.175], [-1.506, -3.746, -9.788], [-4.596, -3.716, -9.837], [-4.598, -5.622, -9.534], [-1.541, -5.66, -9.405], [-0.06, -1.392, -8.894], [-3.04, -1.434, -8.791], [-0.011, -5.501, -8.084], [-3.066, -5.487, -8.091], [-1.532, -1.272, -7.42], [-4.566, -1.26, -7.42], [-1.53, -3.172, -7.078], [-4.572, -3.162, -7.093], [-0.01, -4.155, -6.793], [-3.055, -4.149, -6.787], [-0.008, -0.928, -6.271], [-3.048, -0.906, -6.253], [-3.043, -4.634, -5.023], [0.0, -4.634, -5.024], [0.0, -1.377, -4.484], [-3.038, -1.377, -4.484], [-4.557, -2.371, -4.196], [-1.519, -2.371, -4.196], [-4.557, -4.28, -3.866], [-1.519, -4.28, -3.866], [0.0, -0.043, -3.178], [-3.038, -0.043, -3.178], [-3.038, -4.115, -2.462], [0.0, -4.115, -2.462], [-3.038, -6.005, -1.775], [0.0, -6.005, -1.775], [-4.557, -1.787, -1.445], [-1.519, -1.787, -1.445], [-3.038, -2.78, -1.156], [0.0, -2.78, -1.156], [-4.557, -5.652, -0.616], [-1.519, -5.652, -0.616], [-3.038, -3.248, 0.616], [0.0, -3.248, 0.616], [-4.557, -6.119, 1.156], [-1.519, -6.119, 1.156], [-4.557, -0.985, 1.445], [-1.519, -0.985, 1.445], [-4.557, -2.894, 1.775], [-1.519, -2.894, 1.775], [-4.557, -4.785, 2.462], [-1.519, -4.785, 2.462], [-3.038, -2.729, 3.178], [0.0, -2.729, 3.178], [-3.038, -4.619, 3.866], [0.0, -4.619, 3.866], [-4.557, -0.401, 4.196], [-1.519, -0.401, 4.196], [-3.038, -1.394, 4.484], [0.0, -1.394, 4.484], [-4.558, -4.262, 5.023], [-1.514, -4.262, 5.021], [-3.028, -1.861, 6.253], [0.008, -1.839, 6.272], [-1.504, -4.741, 6.786], [-4.549, -4.735, 6.793], [0.014, -5.728, 7.091], [-3.028, -5.719, 7.074], [-1.51, -1.501, 7.418], [-4.545, -1.49, 7.418], [-1.491, -3.402, 8.088], [-4.548, -3.388, 8.083], [-3.036, -1.326, 8.788], [0.058, -1.366, 8.892], [-3.017, -3.227, 9.403], [0.037, -3.264, 9.53], [0.039, -5.169, 9.835], [-3.053, -5.14, 9.78], [-3.033, -0.01, 10.168], [0.024, -0.103, 10.284], [-1.532, -2.82, 10.611], [-4.484, -3.096, 10.719], [-3.953, -4.325, 12.039], [-1.861, -1.653, 12.033], [-3.778, 0.035, 12.408], [-0.089, -0.33, 13.017], [-4.314, -2.0, 13.346], [-0.421, -4.959, 13.212], [-2.336, -3.596, 13.538], [-4.651, -4.102, 14.435], [-2.296, -1.062, 14.408], [-0.47, -2.533, 14.695], [-2.768, -5.684, 14.774], [-4.433, -1.849, 15.842], [-0.654, -4.878, 15.747], [-0.262, -0.283, 15.737], [-2.534, -3.354, 15.894], [-4.599, -4.176, 16.884], [-2.299, -1.067, 16.866], [-0.444, -2.581, 17.182], [-2.739, -5.687, 17.198], [-4.631, -1.661, 18.321], [-0.848, -4.707, 18.242], [-0.461, -0.12, 18.282], [-2.739, -3.183, 18.283], [-5.035, -3.786, 19.382], [-2.74, -0.68, 19.368], [-0.881, -2.193, 19.681], [-3.181, -5.301, 19.699], [-4.828, -1.492, 20.817], [-1.048, -4.52, 20.722], [-0.663, 0.041, 20.829], [-2.947, -3.016, 20.672]]}}, {"contact_face": "(201)", "contact_strains_percent": [3.3, -2.8], "area_angstrom2": 37.2, "formula": "Ga47Ni21O48", "electron_barrier_eV": 1.13, "hole_barrier_eV": 3.06, "interface_energy_J_per_m2": 1.71, "rough_electron_barriers_at_the_semiconductors_upper_and_lower_faces_from_the_field_in_its_middle_eV": [0.84, 1.42], "k_mesh": [4, 4, 1], "largest_force_eV_per_angstrom": 0.038, "relaxation_settled": true, "thickest_mixed_layer_angstrom": 0.0, "contact_atoms": 36, "contact_atoms_over_3.6_angstrom_from_the_semiconductors": 22, "structure_from_the_learned_potential": {"lattice_angstrom": [[-6.077, 0.0, 0.0], [1.519, -6.128, 0.0], [-1.138, 0.495, 34.477]], "species": ["Ga", "Ga", "Ni", "Ni", "Ni", "Ga", "Ni", "Ga", "Ni", "Ga", "O", "O", "Ga", "Ga", "O", "O", "Ga", "Ga", "O", "O", "O", "O", "Ga", "Ga", "O", "O", "Ga", "Ga", "O", "O", "O", "O", "Ga", "Ga", "O", "O", "Ga", "Ga", "O", "O", "O", "O", "Ga", "Ga", "O", "O", "Ga", "Ga", "O", "O", "O", "O", "Ga", "Ga", "O", "O", "Ga", "Ga", "O", "O", "O", "O", "Ga", "Ga", "O", "O", "Ga", "Ga", "O", "O", "O", "O", "Ga", "Ga", "O", "O", "Ga", "Ga", "O", "O", "O", "O", "Ga", "Ga", "O", "O", "Ga", "Ga", "O", "O", "Ni", "Ga", "Ga", "Ni", "Ga", "Ni", "Ga", "Ni", "Ni", "Ni", "Ga", "Ni", "Ni", "Ga", "Ni", "Ga", "Ni", "Ni", "Ga", "Ni", "Ni", "Ga", "Ni", "Ga", "Ni", "Ni"], "cartesian_positions_angstrom": [[-4.631, -3.011, -14.407], [-2.561, -0.223, -14.223], [-0.528, -1.525, -14.222], [-2.833, -4.707, -14.196], [0.915, -5.12, -13.233], [-1.088, -3.746, -12.947], [-2.961, -2.276, -12.86], [-4.615, -0.275, -12.461], [-5.28, -2.566, -12.192], [-1.159, -1.113, -11.918], [0.059, -5.923, -10.673], [-3.041, -5.948, -10.663], [-3.075, -2.713, -10.376], [-0.043, -2.805, -10.029], [-1.592, -3.778, -9.858], [-4.542, -3.742, -9.829], [-1.525, -5.672, -9.495], [-4.525, -5.631, -9.45], [-3.03, -1.442, -8.911], [-0.012, -1.428, -8.786], [-0.005, -5.493, -8.11], [-3.039, -5.518, -8.09], [-1.524, -1.282, -7.423], [-4.557, -1.288, -7.415], [-1.515, -3.189, -7.106], [-4.562, -3.192, -7.103], [-3.036, -4.169, -6.796], [-0.002, -4.18, -6.778], [-0.004, -0.911, -6.259], [-3.038, -0.926, -6.277], [-3.037, -4.647, -5.029], [-0.001, -4.657, -5.02], [0.0, -1.377, -4.484], [-3.038, -1.377, -4.484], [-4.557, -2.371, -4.196], [-1.519, -2.371, -4.196], [-4.557, -4.28, -3.866], [-1.519, -4.28, -3.866], [0.0, -0.043, -3.178], [-3.038, -0.043, -3.178], [-3.038, -4.115, -2.462], [0.0, -4.115, -2.462], [-3.038, -6.005, -1.775], [0.0, -6.005, -1.775], [-4.557, -1.787, -1.445], [-1.519, -1.787, -1.445], [-3.038, -2.78, -1.156], [0.0, -2.78, -1.156], [-4.557, -5.652, -0.616], [-1.519, -5.652, -0.616], [-3.038, -3.248, 0.616], [0.0, -3.248, 0.616], [-4.557, -6.119, 1.156], [-1.519, -6.119, 1.156], [-4.557, -0.985, 1.445], [-1.519, -0.985, 1.445], [-4.557, -2.894, 1.775], [-1.519, -2.894, 1.775], [-4.557, -4.785, 2.462], [-1.519, -4.785, 2.462], [-3.038, -2.729, 3.178], [0.0, -2.729, 3.178], [-3.038, -4.619, 3.866], [0.0, -4.619, 3.866], [-4.557, -0.401, 4.196], [-1.519, -0.401, 4.196], [-3.038, -1.394, 4.484], [0.0, -1.394, 4.484], [-4.56, -4.252, 5.041], [-1.516, -4.253, 5.035], [-3.037, -1.849, 6.276], [-0.001, -1.85, 6.262], [-1.518, -4.72, 6.798], [-4.556, -4.733, 6.802], [-3.033, -5.716, 7.089], [-0.004, -5.696, 7.186], [-4.558, -1.484, 7.398], [-1.52, -1.487, 7.41], [-1.497, -3.384, 8.103], [-4.573, -3.39, 8.124], [-0.017, -1.3, 8.792], [-3.031, -1.381, 8.876], [0.013, -3.179, 9.397], [-3.028, -3.231, 9.569], [-3.035, -5.1, 9.77], [-0.036, -5.18, 10.096], [-6.021, -0.062, 10.209], [-3.172, -0.185, 10.303], [-1.436, -2.995, 10.718], [-4.627, -2.922, 10.784], [-4.752, -1.234, 11.79], [-0.682, -4.373, 11.829], [-0.846, -1.539, 12.69], [-2.868, -0.227, 12.873], [-3.404, -5.133, 12.872], [-5.0, -3.331, 12.877], [-3.099, -2.398, 13.915], [-1.338, -3.91, 14.012], [0.62, -5.498, 14.065], [-5.005, -1.0, 14.26], [-1.473, -5.98, 15.33], [-1.224, -1.547, 15.269], [-3.489, -4.588, 15.286], [0.581, -3.244, 15.281], [-3.484, -2.157, 16.364], [-5.312, -0.667, 16.547], [-1.519, -3.733, 16.536], [0.463, -5.318, 16.631], [-3.592, -4.204, 17.766], [-1.823, -5.926, 17.779], [0.461, -2.862, 17.71], [-1.583, -1.51, 17.769], [-5.616, -0.38, 18.864], [0.13, -5.033, 18.949], [-3.663, -1.973, 19.021], [-1.712, -3.556, 19.137]]}, "structure_relaxed_in_r2scan": {"lattice_angstrom": [[-6.077, 0.0, 0.0], [1.519, -6.128, 0.0], [-1.055, 0.34, 34.582]], "species": ["Ga", "Ga", "Ni", "Ni", "Ni", "Ga", "Ni", "Ga", "Ni", "Ga", "O", "O", "Ga", "Ga", "O", "O", "Ga", "Ga", "O", "O", "O", "O", "Ga", "Ga", "O", "O", "Ga", "Ga", "O", "O", "O", "O", "Ga", "Ga", "O", "O", "Ga", "Ga", "O", "O", "O", "O", "Ga", "Ga", "O", "O", "Ga", "Ga", "O", "O", "O", "O", "Ga", "Ga", "O", "O", "Ga", "Ga", "O", "O", "O", "O", "Ga", "Ga", "O", "O", "Ga", "Ga", "O", "O", "O", "O", "Ga", "Ga", "O", "O", "Ga", "Ga", "O", "O", "O", "O", "Ga", "Ga", "O", "O", "Ga", "Ga", "O", "O", "Ni", "Ga", "Ga", "Ni", "Ga", "Ni", "Ga", "Ni", "Ni", "Ni", "Ga", "Ni", "Ni", "Ga", "Ni", "Ga", "Ni", "Ni", "Ga", "Ni", "Ni", "Ga", "Ni", "Ga", "Ni", "Ni"], "cartesian_positions_angstrom": [[-4.635, -2.897, -14.462], [-2.585, -0.132, -14.247], [-0.536, -1.401, -14.271], [-2.83, -4.602, -14.201], [0.92, -5.031, -13.326], [-1.063, -3.631, -12.985], [-2.968, -2.198, -12.883], [-4.638, -0.16, -12.471], [-5.24, -2.482, -12.231], [-1.156, -1.04, -11.963], [0.055, -5.946, -10.636], [-3.04, -5.926, -10.648], [-3.094, -2.706, -10.388], [-0.025, -2.799, -10.072], [-1.583, -3.758, -9.896], [-4.541, -3.74, -9.791], [-1.523, -5.66, -9.497], [-4.524, -5.628, -9.446], [-3.039, -1.437, -8.889], [-0.005, -1.431, -8.786], [-0.008, -5.491, -8.097], [-3.033, -5.514, -8.081], [-1.526, -1.279, -7.438], [-4.553, -1.287, -7.427], [-1.515, -3.185, -7.097], [-4.561, -3.184, -7.068], [-3.036, -4.164, -6.798], [-0.002, -4.173, -6.78], [-0.004, -0.918, -6.256], [-3.036, -0.932, -6.268], [-3.036, -4.634, -5.022], [-0.002, -4.643, -5.013], [0.0, -1.377, -4.484], [-3.038, -1.377, -4.484], [-4.557, -2.371, -4.196], [-1.519, -2.371, -4.196], [-4.557, -4.28, -3.866], [-1.519, -4.28, -3.866], [0.0, -0.043, -3.178], [-3.038, -0.043, -3.178], [-3.038, -4.115, -2.462], [0.0, -4.115, -2.462], [-3.038, -6.005, -1.775], [0.0, -6.005, -1.775], [-4.557, -1.787, -1.445], [-1.519, -1.787, -1.445], [-3.038, -2.78, -1.156], [0.0, -2.78, -1.156], [-4.557, -5.652, -0.616], [-1.519, -5.652, -0.616], [-3.038, -3.248, 0.616], [0.0, -3.248, 0.616], [-4.557, -6.119, 1.156], [-1.519, -6.119, 1.156], [-4.557, -0.985, 1.445], [-1.519, -0.985, 1.445], [-4.557, -2.894, 1.775], [-1.519, -2.894, 1.775], [-4.557, -4.785, 2.462], [-1.519, -4.785, 2.462], [-3.038, -2.729, 3.178], [0.0, -2.729, 3.178], [-3.038, -4.619, 3.866], [0.0, -4.619, 3.866], [-4.557, -0.401, 4.196], [-1.519, -0.401, 4.196], [-3.038, -1.394, 4.484], [0.0, -1.394, 4.484], [-4.56, -4.272, 5.034], [-1.518, -4.27, 5.027], [-3.04, -1.847, 6.268], [-0.005, -1.848, 6.254], [-1.523, -4.731, 6.801], [-4.56, -4.744, 6.806], [-3.037, -5.727, 7.075], [-0.008, -5.708, 7.158], [-4.562, -1.495, 7.413], [-1.525, -1.499, 7.425], [-1.506, -3.395, 8.092], [-4.58, -3.397, 8.108], [-0.026, -1.31, 8.787], [-3.034, -1.377, 8.863], [0.012, -3.193, 9.404], [-3.04, -3.241, 9.576], [-3.068, -5.115, 9.786], [-0.036, -5.174, 10.1], [-6.042, -0.087, 10.247], [-3.186, -0.19, 10.324], [-1.445, -3.025, 10.696], [-4.623, -2.891, 10.737], [-4.746, -1.275, 11.82], [-0.702, -4.356, 11.849], [-0.827, -1.499, 12.752], [-2.874, -0.21, 12.875], [-3.413, -5.156, 12.914], [-5.019, -3.353, 12.962], [-3.116, -2.376, 13.964], [-1.364, -3.888, 14.047], [0.606, -5.493, 14.102], [-5.016, -1.001, 14.315], [-1.474, -5.983, 15.335], [-1.217, -1.547, 15.325], [-3.494, -4.606, 15.339], [0.573, -3.252, 15.318], [-3.476, -2.171, 16.426], [-5.293, -0.674, 16.603], [-1.499, -3.767, 16.586], [0.472, -5.344, 16.642], [-3.549, -4.201, 17.844], [-1.799, -5.944, 17.814], [0.488, -2.88, 17.747], [-1.568, -1.557, 17.82], [-5.554, -0.405, 18.936], [0.188, -5.079, 18.966], [-3.594, -2.006, 19.096], [-1.639, -3.606, 19.21]]}}], "notes_on_the_results": {"notes": ["the search could add or remove atoms at the chemical potentials given, as if from a reservoir, and the interface energy includes what that gained; had the two crystals been their only source, with pure elements left over, the same cells would give 1.99 J/m², or less if those elements reacted in turn", "the valence edge is the highest level on the k-mesh, without spin–orbit coupling, so the gap and the hole barrier may be a little over this method's converged values"]}, "run_times": ["structure search with the learned potential PET-MAD, 5 runs (116 to 246 atoms): 539 to 1,266 s each on 16 vCPUs (AMD EPYC).", "r²SCAN relaxation, 4 runs (116 to 122 atoms): 181 to 1,072 s each on 16 vCPUs (Intel Xeon).", "r²SCAN single point (122 atoms): 573 s on 16 vCPUs (Intel Xeon).", "r²SCAN single point, 3 runs (116 to 122 atoms): 94 to 105 s each on 16 vCPUs (Intel Xeon)."]}